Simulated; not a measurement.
{"property": "hyperfine couplings of a paramagnetic defect, as ESR and ENDOR would see them", "host": "β-Ga₂O₃", "formula": "Ga2O3", "defect": "Fe on a site of Ga next to Si on a site of Ga", "symbol": "Fe_Ga–Si_Ga", "charge": 1, "spin_S": "5/2", "lies_on": "site 1 of Ga's 2 kinds (4 O at a mean 1.84 Å in the crystal) and site 2 of Ga's 2 kinds (6 O at a mean 2.00 Å in the crystal)", "method": "Every coupling is calculated by DFT, and not measured, in the plane-wave PAW program VASP 6.6.1 (a patched build), with the tensors as in Szász, Hornos, Marsman and Gali (Phys. Rev. B 88, 075202). Each is under its method's name: the screened hybrid HSE06; DD-PBE0, an unscreened hybrid with a share of 1/ε∞ = 0.265 of exact exchange (with ε∞ from r²SCAN in our DFT code); the meta-GGA r²SCAN; or the GGA PBEsol. With less exact exchange a trapped carrier tends to spread further. The cell has 170 sites, on r²SCAN's lattice from our DFT code, with the Γ point alone, a cutoff of 405 eV and the PAW files Fe_pv, Ga_d_GW, O and Si_GW. The starting structure and the spin came from an earlier search over sites, shapes and spins, in r²SCAN and HSE06 in our DFT code. HSE06 relaxed it at that spin, aiming at forces under 0.05 eV/Å. Each method was then made self-consistent at that one structure and spin, from HSE06's orbitals. The contact term includes VASP's perturbative term for the core's polarisation at Fe and O, which VASP finds with a GGA's potential in every method. It leaves out the frozen core's polarisation at Ga and Si. No zero-field splitting is given, since this method can't give one for spins on heavier atoms or on separate anions. The calculation is scalar-relativistic, with no spin–orbit coupling, and so has no g shift and no orbital term. It has no vibrations either. Nuclear spins, moments and abundances are from EasySpin's table, after Stone (IAEA INDC(NDS)-0658 and 0650).", "lab_check": "For transition-metal guests' own nuclei, the method missed its check against 28 measured couplings: HSE06's median error in a coupling's size was 39%, with 8 within 30%. DD-PBE0's was 39%, r²SCAN's 51% and PBEsol's 48%. Even the 16 d³ and d⁵ ions of V to Fe, which have little orbital moment, were all too small in size in HSE06, by 30 to 57%. The 5 d⁷ and d⁸ ions of Co, Ni and Cu, whose orbital term is left out, were all too large, by 15 to 216%. For nuclei other than transition-metal guests' own, the method passed its check against 73 measured couplings of 45 centres: HSE06's median error in a coupling's size was 7%, with 65 within 30%. DD-PBE0's was 7%, r²SCAN's 10% and PBEsol's 19%. HSE06's median error in 16 measured quadrupole couplings' sizes was 8%, and 58 of 71 centres had the point group of their source's model. Signs weren't checked, and many of the measured values were read from abstracts or from others' tables. Another 8 measured centres have no finished calculation.", "known_error": "In tests in HSE06 on a few centres, the largest coupling of the atom with the most spin changed by up to 7% in a cell twice as large (5 centres, in SiC, AlN, Si₃N₄ and HfO₂), by up to 3% with a higher cutoff and finer grids (9 centres), and by under 1% when relaxed further (10). In the first two of those tests, weaker couplings changed by up to 11% and 6%. All of those were at the Γ point. For five more centres in smaller cells of InGaZnO₄, In₂O₃ and ZnO, three of them at a mean-value point, the higher cutoff and finer grids changed none by over 4%. In narrower gaps the spin reaches further, and the errors are larger: for Se⁺ in Si, in PBEsol, 512 sites on a mesh changed the nearest Si's coupling by about 20%, and a weaker one by over a factor of two. Each PAW file was tested on a few small radicals or free ions, against all-electron X2C in PySCF in the same functional, with the coupling's operator by our own code. Each isotope below has VASP's error in a for the worst test with s-like spin, and for the worst with pure p or d spin, whose a comes from polarisation alone, where there was such a test. Those errors are percentages of the all-electron HSE06 value, and a positive one lies on the side away from zero. With p or d spin, much of r²SCAN's and PBEsol's difference from HSE06 in a is this error in the core's treatment, so b and the atoms' spins compare the functionals more fairly. The field gradients weren't tested in that way. Quadrupole couplings of B, Zn, Ga, Ge and In may be somewhat off. Searching 61 defects again, with three times the random moves, found a lower state at 7 of their 183 stable charges (4%).", "definitions": "Couplings are for H = S·A·I, with the state's whole spin S, and include the sign of the isotope's magnetic moment. The isotropic part a is the contact term. The axial part b is half of the dipolar principal value of largest size, so an axial tensor has a + 2b along its axis and a − b across it. At g = 2, 28.0 MHz splits a line by 1 mT. Vzz is the electric field gradient's principal value of largest size, and η is |Vxx − Vyy|/|Vzz|. In the methods other than HSE06, b and Vzz are from the principal values whose axes lie nearest to HSE06's. An atom's spin is the net spin, in electrons, of all the space that is nearer to it than to any other atom, so a vacancy's is shared among its neighbours. The parts by angular momentum are those within its PAW sphere, which misses much of a diffuse orbital and can take in some of a neighbour's. Places are in Å from the defect's middle. They and the axes are in the Cartesian frame of the primitive cell below. A small v is a vacancy.", "notes": ["Spin lies in the d shell of Fe. Except in high-spin d⁵ and octahedral d³, the missing orbital term can change its couplings by up to a factor of three, or even their sign."], "structure_in_HSE06": {"in_words": "One Fe lies on a 6-fold site of Ga, with 6 O at 1.95 to 2.12 Å. One Si lies on a 4-fold site of Ga, with 4 O at 1.65 Å. Those two atoms are 3.29 Å apart.", "atoms_as_element_x_y_z_spin": ["Fe -1.62 0.00 0.29 4.32", "Si 1.62 0.00 -0.29 0.00", "O 1.20 0.00 -1.88 0.00", "O 2.51 -1.37 -0.03 0.00", "O 2.51 1.37 -0.02 0.00", "O 0.41 0.00 0.83 0.07", "O -1.29 1.55 -0.84 0.14", "O -1.29 -1.55 -0.84 0.14", "O -3.56 0.00 0.00 0.12", "O -1.74 1.51 1.76 0.07", "O -1.74 -1.51 1.76 0.07"]}, "spin_on_all_atoms_by_element": {"HSE06": {"Fe": 4.32, "Ga": 0.03, "O": 0.65, "Si": 0.0}, "DD-PBE0": {"Fe": 4.33, "Ga": 0.03, "O": 0.64, "Si": 0.0}, "r²SCAN": {"Fe": 4.2, "Ga": 0.04, "O": 0.75, "Si": 0.0}, "PBEsol": {"Fe": 4.06, "Ga": 0.06, "O": 0.87, "Si": 0.01}}, "isotopes": {"⁵⁷Fe": {"I": "1/2", "γ/2π_MHz/T": 1.379, "natural_abundance_percent": 2.119, "tests_on_radicals": {"with pure d spin": {"all_electron_a_in_HSE06_MHz": -40.0, "VASP's_error_percent": {"HSE06": -3, "r²SCAN": 23, "PBEsol": 2}}}}, "²⁹Si": {"I": "1/2", "γ/2π_MHz/T": -8.465, "natural_abundance_percent": 4.6832, "tests_on_radicals": {"with s-like spin": {"all_electron_a_in_HSE06_MHz": -416, "VASP's_error_percent": {"HSE06": 1, "r²SCAN": -5, "PBEsol": 2}}, "with pure p spin": {"all_electron_a_in_HSE06_MHz": -145, "VASP's_error_percent": {"HSE06": 3, "r²SCAN": -15, "PBEsol": 8}}, "VASP's_error_in_b_in_HSE06_percent": -1}}, "¹⁷O": {"I": "5/2", "γ/2π_MHz/T": -5.774, "Q_barn": -0.0256, "natural_abundance_percent": 0.038, "tests_on_radicals": {"with s-like spin": {"all_electron_a_in_HSE06_MHz": -275, "VASP's_error_percent": {"HSE06": 3, "r²SCAN": 15, "PBEsol": 6}}, "with pure p spin": {"all_electron_a_in_HSE06_MHz": -58.8, "VASP's_error_percent": {"HSE06": 5, "r²SCAN": 69, "PBEsol": 19}}, "VASP's_error_in_b_in_HSE06_percent": 2}}, "⁶⁹Ga": {"I": "3/2", "γ/2π_MHz/T": 10.248, "Q_barn": 0.171, "natural_abundance_percent": 60.108, "tests_on_radicals": {"with s-like spin": {"all_electron_a_in_HSE06_MHz": 1783, "VASP's_error_percent": {"HSE06": -1, "r²SCAN": -3, "PBEsol": 0}}, "with pure p spin": {"all_electron_a_in_HSE06_MHz": -310, "VASP's_error_percent": {"HSE06": 22, "r²SCAN": 31, "PBEsol": 5}}, "VASP's_error_in_b_in_HSE06_percent": -2}}}, "about_the_shells": "No symmetry was imposed on the runs. The approximate point group has those of the crystal's operations that keep the nearby atoms within 0.07 Å (0.2 Å in a flexible network, if its bonds match), and the main spins and their couplings within 15%, in HSE06 or on a mesh if one was run. Spins and tensors are averaged over it, since the supercell and its k-point often have less symmetry than the defect. Where they split like nuclei by more than that, the group found is too low. A shell is the nuclei of one element that lie about as far from the defect's middle and whose principal values match within about 5% of the largest, by symmetry or by chance. Its values are their mean, and its place, neighbours and axis are those of one of them. Only the defect's own atoms, those with the most spin and the most strongly coupled are given, and none that lies nearly as close to the defect's image in the next cell. The values are for one frozen structure, whose spin can be gathered on fewer atoms than ESR finds. A real centre that hops or tunnels between like distortions shows their average, and one on another of the host's sites may differ.", "approximate_point_group": "Cs", "shells": [{"nucleus": "⁵⁷Fe", "count": 1, "role": "the defect's own and the one with the most spin in HSE06", "place_Å": "-1.62 0.00 0.29", "neighbours": "6 O at 1.95 to 2.12 Å", "spin_on_each_atom": {"HSE06": 4.315, "DD-PBE0": 4.327, "r²SCAN": 4.204, "PBEsol": 4.06}, "spin_in_its_sphere_in_HSE06": {"s": 0.013, "p": 0.022, "d": 4.242}, "isotropic_a_MHz": {"HSE06": -20.8, "DD-PBE0": -21.1, "r²SCAN": -16.6, "PBEsol": -16.4}, "core's_part_of_a_in_HSE06_MHz": -30.1, "axial_b_MHz": {"HSE06": -0.07, "DD-PBE0": -0.07, "r²SCAN": -0.08, "PBEsol": -0.01}, "principal_values_in_HSE06_MHz": [-20.9, -20.8, -20.7], "axis_of_b_in_HSE06": "0.29 0.00 0.96"}, {"nucleus": "²⁹Si", "count": 1, "role": "the defect's own", "place_Å": "1.62 0.00 -0.29", "from_the_nearest_atom_with_the_most_spin_Å": 3.29, "neighbours": "4 O at 1.65 Å", "spin_on_each_atom": {"HSE06": 0.004, "DD-PBE0": 0.004, "r²SCAN": 0.004, "PBEsol": 0.005}, "spin_in_its_sphere_in_HSE06": {"p": 0.001, "d": 0.001}, "isotropic_a_MHz": {"HSE06": -0.69, "DD-PBE0": -0.67, "r²SCAN": -0.81, "PBEsol": -1.15}, "axial_b_MHz": {"HSE06": -0.4, "DD-PBE0": -0.4, "r²SCAN": -0.38, "PBEsol": -0.37}, "principal_values_in_HSE06_MHz": [-1.48, -0.44, -0.15], "axis_of_b_in_HSE06": "0.95 0.00 -0.31"}, {"nucleus": "¹⁷O", "count": 1, "place_Å": "-3.56 0.00 0.00", "from_the_nearest_atom_with_the_most_spin_Å": 1.96, "neighbours": "2 Ga at 1.84 Å and 1 Fe at 1.96 Å", "spin_on_each_atom": {"HSE06": 0.115, "DD-PBE0": 0.114, "r²SCAN": 0.133, "PBEsol": 0.154}, "spin_in_its_sphere_in_HSE06": {"s": 0.01, "p": 0.088}, "isotropic_a_MHz": {"HSE06": -16.3, "DD-PBE0": -16.3, "r²SCAN": -18.7, "PBEsol": -17.3}, "core's_part_of_a_in_HSE06_MHz": 2.85, "axial_b_MHz": {"HSE06": -2.02, "DD-PBE0": -2.04, "r²SCAN": -1.91, "PBEsol": -1.51}, "principal_values_in_HSE06_MHz": [-20.4, -15.8, -12.8], "axis_of_b_in_HSE06": "1.00 0.00 0.10", "quadrupole_coupling_eQVzz/h_MHz": {"HSE06": 5.85, "DD-PBE0": 5.85, "r²SCAN": 5.55, "PBEsol": 5.35}, "η_in_HSE06": 0.16}, {"nucleus": "¹⁷O", "count": 2, "place_Å": "-1.29 -1.55 -0.84", "from_the_nearest_atom_with_the_most_spin_Å": 1.95, "neighbours": "2 Ga at 1.83 to 1.94 Å and 1 Fe at 1.95 Å", "spin_on_each_atom": {"HSE06": 0.14, "DD-PBE0": 0.137, "r²SCAN": 0.159, "PBEsol": 0.181}, "spin_in_its_sphere_in_HSE06": {"s": 0.008, "p": 0.11}, "isotropic_a_MHz": {"HSE06": -13.3, "DD-PBE0": -13.3, "r²SCAN": -15.5, "PBEsol": -13.1}, "core's_part_of_a_in_HSE06_MHz": 3.67, "axial_b_MHz": {"HSE06": -2.6, "DD-PBE0": -2.6, "r²SCAN": -2.58, "PBEsol": -2.17}, "principal_values_in_HSE06_MHz": [-18.4, -12.0, -9.31], "axis_of_b_in_HSE06": "-0.26 0.81 0.52", "quadrupole_coupling_eQVzz/h_MHz": {"HSE06": 4.41, "DD-PBE0": 4.41, "r²SCAN": 4.15, "PBEsol": 3.99}, "η_in_HSE06": 0.68}, {"nucleus": "¹⁷O", "count": 1, "place_Å": "0.41 0.00 0.83", "from_the_nearest_atom_with_the_most_spin_Å": 2.1, "neighbours": "1 Si at 1.65 Å and 1 Fe at 2.10 Å", "spin_on_each_atom": {"HSE06": 0.066, "DD-PBE0": 0.065, "r²SCAN": 0.073, "PBEsol": 0.08}, "spin_in_its_sphere_in_HSE06": {"s": 0.006, "p": 0.05}, "isotropic_a_MHz": {"HSE06": -9.75, "DD-PBE0": -9.74, "r²SCAN": -11.0, "PBEsol": -9.9}, "core's_part_of_a_in_HSE06_MHz": 1.63, "axial_b_MHz": {"HSE06": -2.43, "DD-PBE0": -2.42, "r²SCAN": -2.54, "PBEsol": -2.5}, "principal_values_in_HSE06_MHz": [-14.6, -7.48, -7.17], "axis_of_b_in_HSE06": "0.94 0.00 0.33", "quadrupole_coupling_eQVzz/h_MHz": {"HSE06": -3.51, "DD-PBE0": -3.51, "r²SCAN": -3.34, "PBEsol": -3.19}, "η_in_HSE06": 0.09}, {"nucleus": "¹⁷O", "count": 2, "place_Å": "-1.74 1.51 1.76", "from_the_nearest_atom_with_the_most_spin_Å": 2.12, "neighbours": "3 Ga at 1.87 to 2.09 Å and 1 Fe at 2.12 Å", "spin_on_each_atom": {"HSE06": 0.072, "DD-PBE0": 0.071, "r²SCAN": 0.08, "PBEsol": 0.088}, "spin_in_its_sphere_in_HSE06": {"s": 0.006, "p": 0.056}, "isotropic_a_MHz": {"HSE06": -9.46, "DD-PBE0": -9.45, "r²SCAN": -10.9, "PBEsol": -9.93}, "core's_part_of_a_in_HSE06_MHz": 1.84, "axial_b_MHz": {"HSE06": -2.53, "DD-PBE0": -2.52, "r²SCAN": -2.65, "PBEsol": -2.55}, "principal_values_in_HSE06_MHz": [-14.5, -7.06, -6.82], "axis_of_b_in_HSE06": "0.01 0.77 0.64", "quadrupole_coupling_eQVzz/h_MHz": {"HSE06": -2.54, "DD-PBE0": -2.54, "r²SCAN": -2.45, "PBEsol": -2.5}, "η_in_HSE06": 0.53}, {"nucleus": "⁶⁹Ga", "count": 2, "place_Å": "-1.76 -1.53 -2.61", "from_the_nearest_atom_with_the_most_spin_Å": 3.28, "neighbours": "4 O at 1.83 to 1.86 Å", "spin_on_each_atom": {"HSE06": 0.005, "DD-PBE0": 0.005, "r²SCAN": 0.006, "PBEsol": 0.009}, "spin_in_its_sphere_in_HSE06": {"s": 0.001, "p": 0.003, "d": 0.002}, "isotropic_a_MHz": {"HSE06": 4.52, "DD-PBE0": 4.42, "r²SCAN": 5.74, "PBEsol": 8.24}, "axial_b_MHz": {"HSE06": 0.74, "DD-PBE0": 0.74, "r²SCAN": 0.79, "PBEsol": 0.91}, "principal_values_in_HSE06_MHz": [6.01, 4.09, 3.46], "axis_of_b_in_HSE06": "0.23 0.09 0.97", "quadrupole_coupling_eQVzz/h_MHz": {"HSE06": 13.4, "DD-PBE0": 13.4, "r²SCAN": 13.1, "PBEsol": 13.1}, "η_in_HSE06": 0.42}, {"nucleus": "⁶⁹Ga", "count": 2, "place_Å": "-4.54 -1.53 -0.28", "from_the_nearest_atom_with_the_most_spin_Å": 3.34, "neighbours": "4 O at 1.83 to 1.87 Å", "spin_on_each_atom": {"HSE06": 0.005, "DD-PBE0": 0.005, "r²SCAN": 0.006, "PBEsol": 0.008}, "spin_in_its_sphere_in_HSE06": {"s": 0.001, "p": 0.003, "d": 0.002}, "isotropic_a_MHz": {"HSE06": 3.89, "DD-PBE0": 3.81, "r²SCAN": 5.02, "PBEsol": 7.13}, "axial_b_MHz": {"HSE06": 0.74, "DD-PBE0": 0.73, "r²SCAN": 0.77, "PBEsol": 0.85}, "principal_values_in_HSE06_MHz": [5.37, 3.4, 2.91], "axis_of_b_in_HSE06": "0.60 0.79 0.15", "quadrupole_coupling_eQVzz/h_MHz": {"HSE06": 15.1, "DD-PBE0": 15.1, "r²SCAN": 14.9, "PBEsol": 15.1}, "η_in_HSE06": 0.83}], "agreement_between_methods": {"about": "Each is against HSE06. The overlap is 1 − Σ|s − s′|/Σ(|s| + |s′|) over all atoms, and is 1 where their spins are the same. The counts and the mean are over the shells above that have a principal value of 5 MHz or more in HSE06, and the mean is of the changes' sizes, in the principal value whose axis lies nearest to that of HSE06's largest. DD-PBE0 has nearly HSE06's share of exact exchange in this host, so their agreement is little test.", "DD-PBE0": {"overlap_of_the_atoms'_spins": 1.0, "shells_with_the_same_sign_of_a": "7 of 7", "same_strongest_shell": true, "mean_change_in_the_largest_principal_value_percent": 1}, "r²SCAN": {"overlap_of_the_atoms'_spins": 0.98, "shells_with_the_same_sign_of_a": "7 of 7", "same_strongest_shell": false, "mean_change_in_the_largest_principal_value_percent": 15}, "PBEsol": {"overlap_of_the_atoms'_spins": 0.95, "shells_with_the_same_sign_of_a": "7 of 7", "same_strongest_shell": false, "mean_change_in_the_largest_principal_value_percent": 24}}, "host_crystal": {"space_group": "C2/m", "primitive_cell_Å": ["0.0000 3.0398 0.0000", "-1.3888 0.0000 5.6410", "6.1283 -1.5199 0.0022"], "supercell_matrix": [[-2, -2, -1], [-4, 1, 0], [1, -1, -2]], "nearest_image_Å": 12.6}, "run_times": ["a rough start in PBEsol or PBEsol+U, an HSE06 relaxation, and the couplings in HSE06 and then in the three other methods, in VASP (170 atoms): 6,904 s on 32 vCPUs (AMD EPYC)."]}